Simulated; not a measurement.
{"formula": "Ba3Sb2O", "space_group": "Pbam", "property": "Bader charges", "method": {"name": "r²SCAN+rVV10, with Bader's analysis of the density", "program": "our DFT code", "known_error": "In our tests on over 100 crystals, our DFT code's and VASP's mean charges of an element differed by 0.01 e in the median, and by about 0.3 e at most, in perchlorates, where our DFT code's match a calculation with all the electrons."}, "notes": ["A Bader charge is not an oxidation state: in a salt it's usually smaller, and in an alloy it also counts how the atoms share the space.", "Our own script averages the atoms' charges, and gives any maximum of the density on a bond between two like atoms of a non-metal or metalloid to those atoms.", "The values leave out spin–orbit coupling.", "The remaining notes are on the crystal's structure and ground state.", "Without spin–orbit coupling, a narrow gap in r²SCAN+rVV10 of a compound of Sb, Te, Hg or Tl can be too wide as well as too narrow."], "structure": {"cell": {"a": 12.45, "b": 12.689, "c": 5.087}, "sites": [["Ba", "4g", 0.0289, 0.1734, 0], ["Ba", "4g", 0.1812, 0.5157, 0], ["Ba", "4h", 0.2445, 0.7391, 0.5], ["Sb", "4h", 0.0121, 0.3879, 0.5], ["Sb", "4h", 0.1121, 0.9785, 0.5], ["O", "4g", 0.2299, 0.1942, 0]], "relaxed_in": "r²SCAN+rVV10", "starting_structure": "a measured one from the Crystallography Open Database"}, "values": {"mean_charges_e": {"Ba": 1.34, "Sb": -1.29, "O": -1.45}, "mean_basin_volumes_Å3": {"Ba": 29.0, "Sb": 47.2, "O": 19.4}}, "ground_state": {"method": "r²SCAN+rVV10", "program": "our DFT code", "energy_above_hull_meV_per_atom": 0, "magnetic_order": "none"}, "run_times": {"this_property": ["Our DFT code, r²SCAN+rVV10 single point with Bader charges (24 atoms, 72 k-points): 27 s on 16 vCPUs (AMD EPYC)."]}}